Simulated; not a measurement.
{"formula": "Pd13As2", "space_group": "P-1", "property": "plasma frequency and Fermi velocity", "method": {"name": "r²SCAN", "program": "The DFT code and BoltzTraP2 26.3.1", "known_error": "In our tests on 28 metals, its plasma frequencies missed the measured ones by 13% in the median and were mostly too high, most of all in the magnets Fe and FeSn, at 1.7 and 2.6 times the measured."}, "notes": ["BoltzTraP2 interpolated the bands from 10362 irreducible k-points. The sums over the Fermi surface are at 300 K, without spin–orbit coupling. The plasma frequency is Drude's, unscreened. All electrons are taken to have one mean free path λ, which isn't calculated. Correlations that make electrons heavier are left out."], "values": {"plasma_frequency_eV": 3.41, "rms_fermi_velocity_1e5_m_per_s": 3.44, "resistivity_times_mean_free_path_1e-16_ohm_m2": 15.9, "lowest_plasma_frequency_eV": 3.3, "highest_plasma_frequency_eV": 3.61, "resistivity_times_mean_free_path_along_best_axis_1e-16_ohm_m2": 14.4, "resistivity_times_mean_free_path_along_worst_axis_1e-16_ohm_m2": 17.5}, "structure": {"cell": {"a": 5.05, "b": 6.537, "c": 7.532, "alpha": 68.83, "beta": 80.22, "gamma": 81.48}, "sites": [["Pd", "1a", 0, 0, 0], ["Pd", "2i", 0.0463, 0.4299, 0.7046], ["Pd", "2i", 0.2333, 0.18, 0.2107], ["Pd", "2i", 0.2498, 0.5957, 0.9455], ["Pd", "2i", 0.2577, 0.0008, 0.6411], ["Pd", "2i", 0.4512, 0.3819, 0.3949], ["Pd", "2i", 0.4879, 0.7987, 0.1397], ["As", "2i", 0.1799, 0.7869, 0.4247]], "relaxed_in": "r²SCAN", "starting_structure": "a calculated one from the Alexandria database"}, "ground_state": {"method": "r²SCAN", "program": "dft", "energy_above_hull_meV_per_atom": 40, "magnetic_order": "none"}, "notes_on_the_results": {"notes": ["The plasma frequency is 3.61 eV at 24° from [11−1], 3.31 at 24° from [1−11] and 3.30 at 13° from [1−1−1], with a root mean square of 3.41. On their own k-mesh, these sums have 0.57 states per eV and atom at the Fermi level.", "The resistivity times λ is 14.4 × 10⁻¹⁶ Ω m² at 24° from [110], 16.1 at 7° from [1−1−1] and 17.5 at 13° from [1−11], with a harmonic mean of 15.9."]}, "run_times": {"this_property": ["r²SCAN single point with band energies, 30 runs (15 atoms, 200 k-points): from 25 s to 1.8 min (both of those: bands at 648 k-points) on 16 vCPUs, summing to 28 min.", "BoltzTraP2, band interpolation and Boltzmann transport, 3 runs (15 atoms, 10 bands): from 3 s (158 irreducible k-points) to 12 s (1,262 irreducible k-points) on 4 vCPUs (AMD EPYC), summing to 19 s.", "BoltzTraP2, band interpolation and Boltzmann transport, 2 runs (15 atoms, 10 bands): 31 s (3,644 irreducible k-points) and 4.1 min (10,362 irreducible k-points) on 32 vCPUs (AMD EPYC).", "Together these used 10 vCPU-hours."]}}